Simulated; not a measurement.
{"formula": "Ca2H2Te", "space_group": "I4/mmm", "property": "band gap", "method": {"name": "HSE06, without phonons or spin–orbit coupling, but for the values that name the coupling", "program": "dft", "known_error": "In our tests on 150 semiconductors to which it gave 1 to 4 eV, HSE06 missed the measured gap by 0.3 eV on average, and was up to about 1 eV too narrow in ionic ones."}, "notes": ["HSE06's band edges were sought on its k-mesh, at points where the ground state's bands lie at or near their edges, and where its own levels pointed to a narrower gap. So a place that symmetry doesn't fix is usually taken from those bands, and is only rough.", "The change that spin–orbit coupling makes to the gap is from HSE06 made self-consistent with it.", "Coordinates of k are in the reciprocal axes of the conventional cell."], "structure": {"cell": {"a": 3.957, "c": 12.105}, "sites": [["Ca", "4e", 0, 0, 0.3501], ["H", "4d", 0, 0.5, 0.25], ["Te", "2a", 0, 0, 0]], "relaxed_in": "r²SCAN", "starting_structure": "a calculated one from the Alexandria database"}, "values": {"band_gap_eV": 1.85, "gap_type": "indirect", "valence_top_at": "near k = (0.54, 0, 0.02)", "conduction_bottom_at": "zone-boundary point k = (0.5, 0.5, 0)", "least_direct_gap_eV": 2.57, "least_direct_gap_at": "zone-boundary point k = (0, 0, 1)", "band_gap_with_spin_orbit_eV": 1.82, "least_direct_gap_with_spin_orbit_eV": 2.29}, "ground_state": {"method": "r²SCAN", "program": "dft", "energy_above_hull_meV_per_atom": 20, "band_gap_eV": 1.62, "band_gap_with_spin_orbit_eV": 1.59, "magnetic_order": "none"}, "run_times": {"this_property": ["HSE06 single point with band energies, 2 runs (5 atoms): 13 s (147 k-points, bands at 6 k-points) and 13 s (75 k-points, bands at 3 k-points) on 16 vCPUs (Intel Xeon).", "HSE06+SOC single point with band energies (5 atoms, 75 k-points, bands at 3 k-points): 34 s on 16 vCPUs (Intel Xeon).", "Together these used 16 vCPU-minutes."]}}